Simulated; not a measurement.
{"formula": "Hf3ZrSi4", "space_group": "Pm", "property": "orbital make-up of the electronic states", "method": {"name": "r²SCAN, with Löwdin's projections of the states", "program": "our DFT code", "known_error": "In our tests on 61 crystals, our DFT code and VASP agreed within 0.05 eV on a centre and 1 point on a share nine times in ten, but another choice of orbitals often changes a share by 10 to 60% of itself, and typically moves a centre by 0.1 eV, or by 0.3 for an early metal's d and 0.7 for a metal's p."}, "notes": ["Our DFT code projects the states on free atoms' orbitals, made orthogonal by Löwdin's method, and our own script averages over energy, so counts and shares are approximate.", "A shell's centre is the mean energy of the middle 80% of its filled states, over all its element's atoms, and its marks are the means around their 10% and 90% points. Its count includes its share of the bonds, so a formally empty shell has one too.", "Energies are from the Fermi level, and states are counted down to −17 eV. A shell may have gaps between its marks, so its centre is a mean and needn't be a level. Weight in a distant band can pull a mark far out, and the centre too.", "Densities of states are of both spins, and are converged to about 5%, except beside narrow peaks and in dips. Those at the Fermi level are averaged over about 0.1 eV, so beside a steep edge they take in its tail.", "The rest of the states lies in shells that aren't named, such as most elements' outer s, or in no orbital, as between the atoms. Most metals' empty p shells aren't projected on, so their neighbours' counts and shares take in part of that weight.", "These states are calculated without spin–orbit coupling, which would split Hf 5d."], "values": {"filled_shells": {"Hf 5d": {"electrons_per_atom": 3.3, "centre_eV": -2.71, "lower_mark_eV": -7.3, "upper_mark_eV": -0.7}, "Zr 4d": {"electrons_per_atom": 3.3, "centre_eV": -2.53, "lower_mark_eV": -6.7, "upper_mark_eV": -0.6}, "Si 3p": {"electrons_per_atom": 2.9, "centre_eV": -4.06, "lower_mark_eV": -7.9, "upper_mark_eV": -1.8}}, "states_at_the_fermi_level_per_eV_per_atom": 0.2, "mean_states_per_eV_per_atom_in_ranges_from_the_fermi_level": {"−1.5 to 0 eV": 0.41, "−0.3 to 0 eV": 0.21, "0 to 0.3 eV": 0.23, "0 to 1.5 eV": 0.41}, "shares_at_the_fermi_level_percent": {"Hf 5d": 57, "Zr 4d": 21, "Si 3p": 14, "the rest": 8}, "states_at_the_fermi_level_per_eV_per_atom_of_its_element": {"Hf 5d": 0.3, "Zr 4d": 0.32, "Si 3p": 0.057}}, "structure": {"cell": {"a": 5.249, "b": 3.778, "c": 6.902, "beta": 90.12}, "sites": [["Hf", "1a", 0, 0, 0], ["Hf", "1a", 0.2487, 0, 0.4987], ["Hf", "1b", 0.4992, 0.5, 0.1485], ["Zr", "1b", 0.748, 0.5, 0.6481], ["Si", "1a", 0.5118, 0, 0.8684], ["Si", "1a", 0.7352, 0, 0.365], ["Si", "1b", 0.0135, 0.5, 0.28], ["Si", "1b", 0.2353, 0.5, 0.7816]], "relaxed_in": "r²SCAN", "starting_structure": "a calculated one from the Open Quantum Materials Database"}, "ground_state": {"method": "r²SCAN", "program": "our DFT code", "energy_above_hull_meV_per_atom": 1, "magnetic_order": "none"}, "notes_on_the_results": {"notes": ["Within 1.5 eV of the Fermi level the density of states, per eV and atom and averaged over about 0.1 eV, is highest (0.56) at the upper end of that range. Within 1.5 eV of the Fermi level it is lowest (0.17) at −0.05 eV."]}, "run_times": {"this_property": ["Our DFT code, r²SCAN single point with density of states (8 atoms, 350 k-points, 2,210-point k-mesh for the density of states): 50 s on 16 vCPUs (AMD EPYC)."]}}